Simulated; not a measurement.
{"formula": "C20H14CuO10", "space_group": "P-1", "property": "electric field gradients and quadrupole couplings", "method": {"name": "r²SCAN+rVV10", "program": "dft", "known_error": "In our tests on 74 crystals, none a known magnet or with a U, 83 quadrupole couplings lay typically 10% from the measured ones, but small ones can be far off, and in four salts with nearly degenerate d orbitals Fe's Mössbauer splittings were mostly 1.6 to 3 times too large."}, "notes": ["The gradients are for atoms at rest. Vzz is the tensor's principal value of largest size. A coupling is the size of eQVzz/h, for the isotope's tabulated quadrupole moment Q (Stone, IAEA, INDC(NDS)-0833, 2021). A site's number counts its element's sites in the structure's order.", "The gradients are those of the magnetic state, whose order, uneven filling of the orbitals or slight distortion can give a site a gradient or an asymmetry that the structure's symmetry forbids. Where it makes a site's atoms differ, the largest is given. An NQR line leaves out the hyperfine field of that order, which would split it.", "Our tests had no ²H. Where water or a CH₃, NH₃ or NH₄ group turns, a measured coupling is an average, and can be far smaller.", "The remaining notes are on the crystal's structure and ground state.", "r²SCAN binds monovalent Cu in oxides too weakly against divalent Cu and the metal, by about 0.1 eV for each Cu atom in our test against measurement. So it makes Cu₂O unstable against CuO and Cu, though the real one is stable.", "Without a U, the gap in r²SCAN+rVV10 of a compound with moments on an open d shell can be several times too narrow.", "r²SCAN+rVV10 can choose the wrong magnetic order, or give one to a crystal that really has none."], "caution": "Some of these results are doubtful; see the notes after them.", "values": {"sites": {"Cu": {"Vzz_1e21_V_per_m2": -18.1, "asymmetry": 0.22, "Vzz_axis": "at 86° to its shortest bond (to O)", "isotope": "63Cu", "quadrupole_coupling_size_MHz": 96.3, "highest_NQR_line_MHz": 48.5}, "H1": {"Vzz_1e21_V_per_m2": 3.11, "asymmetry": 0.12, "isotope": "2H", "quadrupole_coupling_size_MHz": 0.215, "highest_NQR_line_MHz": 0.167}, "H2": {"Vzz_1e21_V_per_m2": 2.81, "asymmetry": 0.07, "isotope": "2H", "quadrupole_coupling_size_MHz": 0.194, "highest_NQR_line_MHz": 0.149}, "H3": {"Vzz_1e21_V_per_m2": 3.05, "asymmetry": 0.11, "isotope": "2H", "quadrupole_coupling_size_MHz": 0.211, "highest_NQR_line_MHz": 0.164}, "H4": {"Vzz_1e21_V_per_m2": 2.77, "asymmetry": 0.07, "isotope": "2H", "quadrupole_coupling_size_MHz": 0.192, "highest_NQR_line_MHz": 0.147}, "H5": {"Vzz_1e21_V_per_m2": 2.91, "asymmetry": 0.06, "isotope": "2H", "quadrupole_coupling_size_MHz": 0.201, "highest_NQR_line_MHz": 0.154}, "H6": {"Vzz_1e21_V_per_m2": 2.68, "asymmetry": 0.04, "isotope": "2H", "quadrupole_coupling_size_MHz": 0.185, "highest_NQR_line_MHz": 0.14}, "H7": {"Vzz_1e21_V_per_m2": 2.68, "asymmetry": 0.05, "isotope": "2H", "quadrupole_coupling_size_MHz": 0.185, "highest_NQR_line_MHz": 0.141}, "C1": {"Vzz_1e21_V_per_m2": -3.63, "asymmetry": 0.34}, "C2": {"Vzz_1e21_V_per_m2": 3.21, "asymmetry": 0.26}, "C3": {"Vzz_1e21_V_per_m2": 2.81, "asymmetry": 0.06}, "C4": {"Vzz_1e21_V_per_m2": 2.34, "asymmetry": 0.34}, "C5": {"Vzz_1e21_V_per_m2": -3.98, "asymmetry": 0.33}, "C6": {"Vzz_1e21_V_per_m2": 4.8, "asymmetry": 0.14}, "C7": {"Vzz_1e21_V_per_m2": 2.06, "asymmetry": 0.25}, "C8": {"Vzz_1e21_V_per_m2": -1.41, "asymmetry": 0.75}, "C9": {"Vzz_1e21_V_per_m2": 3.5, "asymmetry": 0.26}, "C10": {"Vzz_1e21_V_per_m2": 3.8, "asymmetry": 0.18}, "O1": {"Vzz_1e21_V_per_m2": -11.2, "asymmetry": 0.76, "isotope": "17O", "quadrupole_coupling_size_MHz": 6.95, "highest_NQR_line_MHz": 1.91}, "O2": {"Vzz_1e21_V_per_m2": -13.7, "asymmetry": 0.26, "isotope": "17O", "quadrupole_coupling_size_MHz": 8.45, "highest_NQR_line_MHz": 2.5}, "O3": {"Vzz_1e21_V_per_m2": 15.0, "asymmetry": 0.09, "isotope": "17O", "quadrupole_coupling_size_MHz": 9.32, "highest_NQR_line_MHz": 2.79}, "O4": {"Vzz_1e21_V_per_m2": -11.0, "asymmetry": 1.0, "isotope": "17O", "quadrupole_coupling_size_MHz": 6.81, "highest_NQR_line_MHz": 1.8}, "O5": {"Vzz_1e21_V_per_m2": -12.8, "asymmetry": 0.62, "isotope": "17O", "quadrupole_coupling_size_MHz": 7.91, "highest_NQR_line_MHz": 2.23}}}, "structure": {"cell": {"a": 6.509, "b": 6.666, "c": 10.392, "alpha": 84.26, "beta": 89.56, "gamma": 65.91}, "sites": [["Cu", "1a", 0, 0, 0], ["H", "2i", 0.1383, 0.2935, 0.9361], ["H", "2i", 0.0861, 0.3099, 0.4616], ["H", "2i", 0.125, 0.5983, 0.0711], ["H", "2i", 0.1548, 0.3089, 0.698], ["H", "2i", 0.1556, 0.8085, 0.3716], ["H", "2i", 0.229, 0.2924, 0.2377], ["H", "2i", 0.4648, 0.7549, 0.2203], ["C", "2i", 0.2151, 0.7989, 0.7518], ["C", "2i", 0.2492, 0.2878, 0.4998], ["C", "2i", 0.2883, 0.2862, 0.6303], ["C", "2i", 0.3224, 0.7793, 0.407], ["C", "2i", 0.3647, 0.7745, 0.5382], ["C", "2i", 0.3923, 0.2682, 0.2772], ["C", "2i", 0.4224, 0.2597, 0.4128], ["C", "2i", 0.4353, 0.7577, 0.8042], ["C", "2i", 0.479, 0.7489, 0.9463], ["C", "2i", 0.5029, 0.2516, 0.6767], ["O", "2i", 0.0065, 0.2723, 0.9044], ["O", "2i", 0.0449, 0.8273, 0.8113], ["O", "2i", 0.1918, 0.8055, 0.6195], ["O", "2i", 0.3252, 0.8611, 0.0179], ["O", "2i", 0.3239, 0.3684, 0.0103]], "relaxed_in": "r²SCAN+rVV10", "starting_structure": "a measured one from the Crystallography Open Database"}, "ground_state": {"method": "r²SCAN+rVV10", "program": "dft", "energy_above_hull_meV_per_atom": 193, "magnetic_order": "ferromagnetic", "kind_of_order_is_decided_in_this_method": false}, "notes_on_the_results": {"notes": ["By Löwdin's projections, Cu's d orbitals hold 9.25 electrons, and dxy + dx²−y² − (dxz + dyz)/2 − dz² is −0.66, with z along the axis of Vzz. These counts move charge from anions to cations, so they compare only between sites with like neighbours, and to about 0.03 electron. A positive imbalance makes Vzz more positive, but uneven p orbitals, which aren't counted, often outweigh it.", "Where the asymmetry is near 1, Vzz's sign and axis say little.", "The remaining notes are on the crystal's structure and ground state.", "The magnetic order is undecided, since the lowest states are too close to rank with confidence.", "The gap depends on the order: in r²SCAN+rVV10 and on the same k-points, another state, with opposed spins and no net moment, has a gap that is 0.06 eV wider."]}, "run_times": {"this_property": ["r²SCAN+rVV10 single point with electric field gradients (45 atoms, 108 k-points, spin-polarised): 59 s on 16 vCPUs (AMD EPYC).", "r²SCAN+rVV10 single point (45 atoms, 108 k-points, spin-polarised): 73 s on 16 vCPUs (AMD EPYC).", "Together these used 35 vCPU-minutes."]}}